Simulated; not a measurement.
{"formula": "Y3Al2Ge4", "space_group": "C2/m", "property": "electric field gradients and quadrupole couplings", "method": {"name": "r²SCAN", "program": "dft", "known_error": "In our tests on 74 crystals, 83 quadrupole couplings of various elements lay typically 10% from the measured ones, and within 25% four times in five, though small ones can be far off."}, "notes": ["The gradients are for atoms at rest. Vzz is the tensor's principal value of largest size. A coupling is the size of eQVzz/h, for the isotope's tabulated quadrupole moment Q (Stone, IAEA, INDC(NDS)-0833, 2021). A site's number counts its element's sites in the structure's order."], "caution": "Some of these results are doubtful; see the notes after them.", "structure": {"cell": {"a": 15.077, "b": 4.146, "c": 6.717, "beta": 112.08}, "sites": [["Y", "2a", 0, 0, 0], ["Y", "4i", 0.1351, 0, 0.578], ["Al", "4i", 0.3283, 0, 0.0193], ["Ge", "4i", 0.2104, 0, 0.2221], ["Ge", "4i", 0.5002, 0, 0.693]], "relaxed_in": "r²SCAN", "starting_structure": "a calculated one from the Alexandria database"}, "values": {"sites": {"Y1": {"Vzz_1e21_V_per_m2": -3.36, "asymmetry": 0.15}, "Y2": {"Vzz_1e21_V_per_m2": 2.32, "asymmetry": 0.76}, "Al": {"Vzz_1e21_V_per_m2": 1.12, "asymmetry": 0.57, "Vzz_axis": "at 82° to its shortest bond (to Ge)", "isotope": "27Al", "quadrupole_coupling_size_MHz": 3.97, "highest_NQR_line_MHz": 1.13}, "Ge1": {"Vzz_1e21_V_per_m2": -4.59, "asymmetry": 0.25, "isotope": "73Ge", "quadrupole_coupling_size_MHz": 21.7, "highest_NQR_line_MHz": 3.6}, "Ge2": {"Vzz_1e21_V_per_m2": -8.98, "asymmetry": 0.9, "isotope": "73Ge", "quadrupole_coupling_size_MHz": 42.6, "highest_NQR_line_MHz": 6.6}}}, "ground_state": {"method": "r²SCAN", "program": "dft", "energy_above_hull_meV_per_atom": 0, "magnetic_order": "none"}, "notes_on_the_results": {"notes": ["By Löwdin's projections, Al's p orbital along the axis of Vzz holds 0.63 electrons, and the two across it 0.70 each on average. These counts move charge from anions to cations, so they compare only between sites with like neighbours, and to about 0.03 electron. In our tests an imbalance of under 0.2 electron followed the gradient poorly.", "At Y1, Y2, Ge1 and Ge2, a coarser mesh of k-points may change the gradient by up to a quarter, or by 0.04 × 10²¹ V/m² where it is small.", "Where the asymmetry is near 1, Vzz's sign and axis say little."]}, "run_times": {"this_property": ["r²SCAN single point with electric field gradients, 2 runs (9 atoms): 11 s (1,024 k-points) and 28 s (2,160 k-points) on 16 vCPUs (AMD EPYC).", "r²SCAN single point (9 atoms, 480 k-points): 13 s on 16 vCPUs (AMD EPYC).", "Together these used 14 vCPU-minutes."]}}